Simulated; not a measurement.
{"material": "amorphous In₁₁Se₈₉", "family": "selector and phase-change alloys", "design": {"base": "Se", "second": "In", "second_percent": 11, "third": null, "third_percent": 0, "fourth": null, "fourth_percent": 0}, "nominal_atomic_percent": {"In": 11.0, "Se": 89.0}, "method": "A learned potential (a NEP) made 4 melts of about 100 atoms at 1400 K. The DFT code then cooled them on r²SCAN+rVV10's own forces, from 1200 to 300 K at 14 K/ps under 0.3 GPa, at Γ, with large-core PAW datasets, a cutoff of 300 eV, a smearing of 0.15 eV, steps of 10 fs and a loose convergence of the electrons. It then relaxed the atoms and the volume at 0 K, with its usual datasets. The load was chosen to bring six trial glasses near their measured densities when a learned potential cooled them. So fast a quench leaves more disorder than a real glass has, and the composition may really crystallise or unmix. The DFT code calculated the cells in r²SCAN+rVV10 at Γ, without spin. A cell counts as relaxed if no force is over 0.15 eV/Å. A learned potential proposes how the ions follow a strain or a field, and directions in which it slides are pinned. That can leave one cell's modulus a fifth too high. The moduli are Voigt's averages, an upper bound. Neighbours are counted within 0.4 Å of the sum of their covalent radii but not across four-membered rings, and their means are over the atoms. The mean bond length averages each kind of bond's median. The formation energy is from the elements' crystals, in the same build and at the same cutoff but on their own k-meshes, with no correction. The electrons' responses are plain r²SCAN's. ε∞ and the Born charges are by perturbation theory, on a shifted 2×2×2 mesh. The spectrum is the DFT code's, of independent electrons on a 2×2×2 mesh, with the empty bands raised by HSE06's shift. Tauc's line is fitted where α is 100,000 to 400,000 per cm. The index is at 1550 nm, from that spectrum alone. The index leaves out the defects' absorption, below the Tauc gap or under 0.25 eV in r²SCAN. From that cut up to the foot of the range of Tauc's fit, or to 0.2 eV above the cut if that is higher, ε₂ is capped by a curve of Tauc's form, (1 − cut/E)², which is scaled to meet the spectrum there, so that ε₂ falls to zero with no step. That shape is a choice. The index's standard error holds the cut and the cap still. A nearly gapless cell's index can be a fifth from the others'. In plain r²SCAN the mean gap of the cells is 1.12 eV at Γ, but 1.03 eV on the spectrum's mesh, so a gap at Γ can overstate a cell's band gap.", "check_against_measurements": "None of these values has been checked against measurements.", "density_g_per_cm3": {"mean": 4.553, "standard_error": 0.028, "cells": 4}, "youngs_modulus_gpa": null, "refractive_index": {"mean": 2.736, "standard_error": 0.043, "cells": 4}, "static_dielectric_constant": {"mean": 11.025, "standard_error": 0.3, "cells": 3}, "tauc_gap_ev": {"mean": 1.363, "standard_error": 0.117, "cells": 4}, "mean_coordination": {"mean": 2.368, "standard_error": 0.013, "cells": 4}, "mean_bond_length_angstrom": {"mean": 2.467, "standard_error": 0.007, "cells": 4}, "formation_energy_ev_per_atom": {"mean": -0.076, "standard_error": 0.007, "cells": 4}, "reuss_lower_bound_on_youngs_modulus_gpa": null, "neighbours": {"In": {"Se": {"number": 4.136, "median_distance_angstrom": 2.637}}, "Se": {"In": {"number": 0.508, "median_distance_angstrom": 2.637}, "Se": {"number": 1.642, "median_distance_angstrom": 2.362}}}, "spectrum": {"note": "Near and below the gap it includes the defect states that so fast a quench leaves. There one cell's transition can dominate, and so coarse a mesh can exaggerate it.", "photon_energy_ev": [0.4, 0.9, 1.4, 1.9, 2.4, 2.9, 3.4, 3.9, 4.4], "epsilon_2": [0.0, 0.0, 0.345, 2.121, 4.718, 6.895, 8.034, 8.311, 7.668]}, "each_cells_hse06_gap_between_levels_at_gamma_ev": [1.669, 1.519, 1.55, 1.796], "hse06_shift_of_the_spectrum_ev": 0.546, "each_cells_refractive_index": [2.652, 2.749, 2.85, 2.69], "notes_on_the_results": {"why_null": "Values of youngs_modulus_gpa and reuss_lower_bound_on_youngs_modulus_gpa that aren't known to be sound are left out.", "remarks": ["Cell 3 gave no elastic constants. The learned potential, which proposes the ions' moves, kept sliding into other minima.", "Cell 3 gave no ions' response. The learned potential, which proposes the ions' moves, kept sliding into other minima.", "HSE06's highest filled and lowest empty levels at Γ may be a defect's.", "HSE06's shift is how much further apart it puts the six levels on each side of the gap, on average, than r²SCAN does.", "Tauc's line is fitted to the cells' mean r²SCAN spectrum of independent electrons, raised by HSE06's shift, where α is 100,000 to 400,000 cm⁻¹.", "The cells that have a spectrum have a mean density of 4.553 g/cm³.", "The index depends on the place and the shape of its cut. With a linear ramp from 0.2 eV below the cut to 0.2 eV above it, in place of the cap, it would be 2.744."]}, "run_times": ["melt and quench on a learned NEP in LAMMPS, and an anneal on PET-MAD-S 1.6, of which only 4 hot melts are used here, 6 runs (97 to 104 atoms): 1,015 to 1,123 s each on 4 vCPUs (AMD EPYC).", "r²SCAN+rVV10 dynamics in the DFT code, for one of a quench's four stages, 16 runs (97 to 104 atoms): 1,885 to 5,793 s each on 16 vCPUs (AMD EPYC, Intel Xeon).", "r²SCAN+rVV10 relaxation, 4 runs (97 to 104 atoms): 163 to 659 s each on 8 vCPUs (AMD EPYC, Intel Xeon).", "r²SCAN+rVV10 elastic constants in the DFT code, with the ions' moves proposed by the learned potential PET-MAD-S 1.6, 3 runs (97 to 104 atoms): 253 to 409 s each on 16 vCPUs (AMD EPYC, Intel Xeon).", "r²SCAN optical spectrum and HSE06 levels in the DFT code, 4 runs (97 to 104 atoms): 118 to 320 s each on 16 vCPUs (AMD EPYC, Intel Xeon).", "elastic constants in the DFT code, with no result: 138 s on 16 vCPUs (AMD EPYC).", "r²SCAN response to a field in the DFT code, 4 runs (97 to 104 atoms): 650 to 1,196 s each on 16 vCPUs (Intel Xeon).", "r²SCAN+rVV10 force constants in the DFT code, along moves proposed by the learned potential PET-MAD-S 1.6, 3 runs (97 to 104 atoms): 95 to 265 s each on 16 vCPUs (AMD EPYC, Intel Xeon).", "r²SCAN+rVV10 force constants in the DFT code, with no result: 146 s on 16 vCPUs (AMD EPYC)."]}